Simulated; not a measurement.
{"formula": "CdCr2Se4", "space_group": "Fd-3m", "property": "relaxed structure and ground state", "method": {"name": "BLYP", "program": "dft", "in_general": "The crystal is relaxed with density functional theory in a plane-wave PAW code, using BLYP, a GGA functional, with spin. DFT starts from a learned potential's guess (PET-MAD or PET-OMat) where that lies near the starting structure, and from the starting structure too where the guess goes far. A few collinear magnetic orders are tried wherever a moment survives, and the relaxation keeps the starting symmetry unless such an order lowers it. All this is at 0 K, for perfectly ordered crystals, without zero-point energy, spin–orbit coupling, a Hubbard U or long-range dispersion forces."}, "values": {"volume_Å3_per_atom": 24.23, "density_g_per_cm3": 5.21, "formation_energy_eV_per_atom": -0.595, "band_gap_eV": 0.45, "least_direct_gap_eV": 0.54, "magnetic_order": "ferromagnetic", "net_spin_moment_μB_per_formula_unit": 6.0, "largest_atomic_spin_moment_μB": 2.9}, "structure": {"origin_choice": 2, "cell": {"a": 11.071}, "sites": [["Cd", "8a", 0.125, 0.125, 0.125], ["Cr", "16d", 0.5, 0.5, 0.5], ["Se", "32e", 0.2656, 0.2656, 0.2656]], "relaxed_in": "BLYP", "starting_structure": "a measured one from the Crystallography Open Database", "before_relaxation": {"space_group": "Fd-3m", "origin_choice": 2, "cell": {"a": 10.74}, "sites": [["Cd", "8a", 0.125, 0.125, 0.125], ["Cr", "16d", 0.5, 0.5, 0.5], ["Se", "32e", 0.2644, 0.2644, 0.2644]]}}, "measured": ["Measured at an unlisted temperature: a = 10.740 Å (Raccah et al., Journal of Applied Physics, 1966; COD 9012053). The relaxed volume is 9.5% larger. In the measured cell, the relaxed fractional coordinates put every atom within 0.03 Å of its measured place."], "notes_on_the_results": {"notes": ["Relaxed CdCr₂Se₄: space group Fd-3m, 14 atoms in the primitive cell, 24.23 Å³ per atom, 5.21 g/cm³", "Neighbours: Cd has 4 Se at 2.70 Å [CdSe₄ tetrahedron]. Cr has 6 Se at 2.61 Å [CrSe₆ octahedron, angles 82 to 98°]. Se has 3 Cr at 2.61 Å and 1 Cd at 2.70 Å. The shortest Cr–Cr distance is 3.91 Å.", "Formation energy: −0.595 eV per atom, from hcp Cd (space group P6_3/mmc), antiferromagnetic bcc Cr (space group Im-3m) and trigonal Se (space group P3_121).", "Magnetism: ferromagnetic, with a net moment of 6.00 μB per formula unit (μ₀M = 0.412 T). The moments within atomic spheres, whose radii are about 0.4 of each atom's shortest bond and so grow with it, are Cr 2.90, Se −0.08 μB.", "This is the lowest state found from six collinear starts. On the structure relaxed from parallel spins, rougher runs with fewer k-points give the states these energies in meV per Cr, by the share of Cr–Cr pairs that are opposed: parallel, 0; 1/4 at 3.91 Å and half at 6.78 Å, +12.5; 1/3 at 3.91 Å and 2/3 at 6.78 Å, +15.5; 2/3 at 3.91 Å and 1/3 at 6.78 Å, +39. With the full k-points, and relaxed only where that promised a gain, the best other state lies 12.7 meV per Cr higher. The gap depends on that small lead: on the k-points of the final runs in BLYP, the opposed order at +12.7 meV per Cr has a gap about 0.4 eV wider than this one's. The list leaves out further states, from +47 up.", "Band gap (BLYP): 0.45 eV, from the top of the valence bands at a point near k = (0.29, 0.29, 0) in the majority spin to the bottom of the conduction bands at Γ in the other. At their nearest, the two edges' k-points lie 0.23 Å⁻¹ apart. The least direct gap within one spin is 0.54 eV, at Γ. Here k is in the reciprocal axes of the conventional cell."]}, "run_times": {"this_calculation": ["BLYP single point, 9 runs: from 17 s (14 atoms, 4×4×4 k-mesh, light settings) to 4.8 min (28 atoms, 32 k-points, spin-polarised, light settings) on 4 vCPUs (Intel Xeon), summing to 15 min.", "BLYP single point (28 atoms, 64 k-points, spin-polarised): 24 s on 16 vCPUs (AMD EPYC).", "BLYP relaxation (14 atoms, 4×4×4 k-mesh, spin-polarised, 5 steps): 2.7 min on 4 vCPUs (Intel Xeon).", "BLYP single point with band energies (14 atoms, 128 k-points, bands at 33 k-points, spin-polarised): 13 s on 16 vCPUs (Intel Xeon).", "BLYP single point with band energies (14 atoms, 128 k-points, bands at 15 k-points, spin-polarised): 77 s on 4 vCPUs (Intel Xeon).", "Together these used 85 vCPU-minutes."]}}